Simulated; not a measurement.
{"formula": "Bi2CdF12", "space_group": "P-1", "property": "electric field gradients and quadrupole couplings", "method": {"name": "r²SCAN+rVV10", "program": "dft", "known_error": "In our tests on 74 crystals, 83 quadrupole couplings of various elements lay typically 10% from the measured ones, and within 25% four times in five, though small ones can be far off."}, "notes": ["The gradients are for atoms at rest. Vzz is the tensor's principal value of largest size. A coupling is the size of eQVzz/h, for the isotope's tabulated quadrupole moment Q (Stone, IAEA, INDC(NDS)-0833, 2021, and for Bi arXiv:2503.19488). A site's number counts its element's sites in the structure's order. The gradients are calculated with harder PAW data than usual, which can change the gradients at elements other than Bi by about a tenth.", "Spin–orbit coupling is left out, which can move the gradients at and beside Bi. In our tests it moved some heavy elements' by next to nothing, and Bi's in Bi₂Se₃ by over half.", "The remaining notes are on the crystal's structure and ground state.", "The gap of a halide in r²SCAN+rVV10 is typically 25 to 35% too narrow, by our tests."], "structure": {"cell": {"a": 5.048, "b": 5.656, "c": 8.751, "alpha": 104.65, "beta": 90.95, "gamma": 116.13}, "sites": [["Bi", "2i", 0.2263, 0.475, 0.7188], ["Cd", "1a", 0, 0, 0], ["F", "2i", 0.1873, 0.7361, 0.6181], ["F", "2i", 0.2032, 0.7582, 0.2856], ["F", "2i", 0.2184, 0.7298, 0.9328], ["F", "2i", 0.2933, 0.2643, 0.8625], ["F", "2i", 0.2987, 0.2447, 0.5323], ["F", "2i", 0.3238, 0.2801, 0.2184]], "relaxed_in": "r²SCAN+rVV10", "starting_structure": "a guess, made by putting other elements into another crystal's structure, and relaxing or resizing it with learned potentials"}, "values": {"sites": {"Bi": {"Vzz_1e21_V_per_m2": 11.6, "asymmetry": 0.24, "Vzz_axis": "at 62° to its shortest bond (to F)", "isotope": "209Bi", "quadrupole_coupling_size_MHz": 118, "highest_NQR_line_MHz": 19.6}, "Cd": {"Vzz_1e21_V_per_m2": 2.88, "asymmetry": 0.45}, "F1": {"Vzz_1e21_V_per_m2": 20.5, "asymmetry": 0.04}, "F2": {"Vzz_1e21_V_per_m2": 20.5, "asymmetry": 0.03}, "F3": {"Vzz_1e21_V_per_m2": 15.2, "asymmetry": 0.23}, "F4": {"Vzz_1e21_V_per_m2": 15.8, "asymmetry": 0.23}, "F5": {"Vzz_1e21_V_per_m2": 21.7, "asymmetry": 0.04}, "F6": {"Vzz_1e21_V_per_m2": 16.8, "asymmetry": 0.18}}}, "ground_state": {"method": "r²SCAN+rVV10", "program": "dft", "energy_above_hull_meV_per_atom": 0, "magnetic_order": "none"}, "notes_on_the_results": {"notes": ["By Löwdin's projections, Bi's p orbital along the axis of Vzz holds 0.45 electrons, and the two across it 0.45 each on average. These counts move charge from anions to cations, so they compare only between sites with like neighbours, and to about 0.03 electron. In our tests an imbalance of under 0.2 electron followed the gradient poorly."]}, "run_times": {"this_property": ["r²SCAN+rVV10 single point with electric field gradients (15 atoms, 192 k-points, 800 eV cutoff): 74 s on 16 vCPUs (Intel Xeon).", "r²SCAN+rVV10 single point (15 atoms, 192 k-points): 26 s on 16 vCPUs (Intel Xeon).", "Together these used 27 vCPU-minutes."]}}